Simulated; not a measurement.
{"step": "Ti(NH)F4* → Ti(NH)F3* + F*", "face": "TiN(100)", "about": "Part of a network of reactions for the thermal atomic layer deposition of TiN on itself. The slab was cut from the crystal at rev-vdW-DF2's lattice (a = 4.230 Å), and is 6.4 Å thick, with its lowest 50% of atoms held and N and Ti outermost. In rev-vdW-DF2 it had the lowest surface energy of 6 endings with the film's own formula, of 6 low-index faces that aren't polar, each in its smallest cell. In rev-vdW-DF2's tests of this slab with Cl, CO and an adatom, a finer k-mesh than the energies' moved an energy of adsorption by up to 0.03 eV (1.4%), a wider cell (where the site was the same) by 0.010 eV (0.5%), and more held layers by 0.12 eV (6.2%), where the percentages are of those energies' mean size. Its low work function can bring the program's warning of density in the vacuum, but 7.5 Å more vacuum moved the energies of NH₃, NH₂ and Br by under 0.001 eV (0.1% of their binding). Vibrations are taken on a rigid slab, so by the reduced mass the stretch of a bond to one of its N, other than H's, can be a quarter or more too low.", "method": "Plane-wave PAW DFT in our DFT code. rev-vdW-DF2 made the structures and vibrations, from starts that learned potentials proposed, and r²SCAN+rVV10, optB88-vdW and RPBE are single points on those structures. optB88-vdW is close kin to rev-vdW-DF2, so their agreement shows little, and RPBE has no dispersion, so it binds large fragments too weakly. A star marks what is adsorbed. Each fragment is alone in its cell on a clean face, where a film that grows is crowded and rough. Energies are electronic, with no zero-point energy unless they say so. The slab is Ti48N48, with its lowest 48 atoms held, in a cell of 1.07 nm² by 25 Å, with a dipole correction. Its k-mesh is 2×2 shifted for structures and 3×3 for energies, which are extrapolated from a Gaussian smearing of 0.2 eV. Each energy had a search for lower electronic states. rev-vdW-DF2's also tested for a magnet, and the other methods have spin only where it found one. Wavenumbers are with the slab held still, so by the reduced mass the stretch of a bond to one of its atoms is too low, by up to about half where that atom is much the lighter. Reactants and products are each at their lowest found, and apart, from runs that aren't among those timed here. Atoms count as bonded within 1.22 times the sum of their covalent radii plus 0.1 Å, and hollows of different stacking aren't told apart.", "search": "The learned potential PET-MAD began 18 scans and 40 guesses with the bonds half made, and refined the lowest, which it also tried at 24 other places. Another learned potential climbed from 32 copies of the lowest tops. DFT tried 4 of the lowest paths, and a lower one may exist. Moves between sites and conformers are taken to be faster than the step. One calculator jumped between all these structures, which is the likely cause of any warning on its trajectory's energy.", "known_errors": ["Against 15 barriers of small molecules on Ru, Rh, Ir and NiAl, derived from measurements (three are those of functionals that match molecular beams, one of them RPBE), the mean absolute error was 0.41 eV (46% of the mean size) in rev-vdW-DF2, 0.50 (55%) in r²SCAN+rVV10, 0.35 (39%) in optB88-vdW and 0.16 (18%) in RPBE. On average rev-vdW-DF2 put the 7 from the gas 0.56 eV (77%) too low, the 5 splittings on the surface 0.29 eV (31%) too low and the 3 recombinations 0.28 eV (22%) too high. In rev-vdW-DF2, 29 differences between them of over 0.2 eV (0.87 on average) were 58% off, and 86% had the right sign. So rev-vdW-DF2 missed our pass mark (0.2 eV and 25%, with differences under 50% off and 85% right in sign). RPBE met it. Trends between faces are barely tested. No measured case had a halogen, a precursor or a large ligand, or was on Mo or a silicide.", "In all 26 whole reactions that were checked against tabulated enthalpies (of metal halides, carbonyls and RuO₄), all four methods put the way from the gaseous precursor to the film too far uphill, by a mean 1.6 to 1.9 eV a molecule (47% to 57% of the mean size). Their spread doesn't show this error, and how it's shared among the steps is unknown.", "A random 162 steps were searched again on PET-MAD alone, about three times as hard and from another seed. In rev-vdW-DF2 its top was over 0.1 eV lower (about 14% of a typical barrier) in 24, and that much higher in 11. Only 10 of the lower ones were converged saddles that lead to the products, and those were at most 0.5 eV lower.", "As a test of the program alone, VASP made r²SCAN+rVV10 single points on the same structures for 1099 steps of smaller fragments without spin. Its barriers differed from our DFT code's by a mean 0.004 eV (0.6% of their mean size), and by at most 0.03."], "outcome": "The top is a saddle that was converged on DFT's forces, with a negative curvature along its mode. DFT relaxations from its two sides gave the structures before and after it. Those could stop at 0.05 eV/Å, so either may be a shelf and no true minimum.", "top_above_the_reactants_eV": {"rev-vdW-DF2": 1.2, "r²SCAN+rVV10": 1.33, "optB88-vdW": 1.2, "RPBE": 1.14, "range": "0.19 eV, 16% of their mean size (0.13 eV without RPBE)"}, "reaction_energy_eV": {"rev-vdW-DF2": 0.0, "r²SCAN+rVV10": 0.0, "optB88-vdW": -0.02, "RPBE": 0.04, "range": "0.06 eV, of values near zero (0.02 eV without RPBE)", "signs": "too near zero to tell"}, "rates": {"about": "By transition-state theory, at kT/h over the highest in free energy of the top and the two sides, with no tunnelling, diffusion or count of equivalent paths. Where two fragments meet, a constant is per site, and is to be multiplied by both coverages. The adsorbate's atoms vibrate harmonically on a rigid slab, with imaginary modes and those under 50 cm⁻¹ raised to that, which understates the entropy of what is loosely bound.", "°C": [200, 300, 400], "forward": {"rev-vdW-DF2_zero_point_change_to_the_top_eV": -0.01, "rev-vdW-DF2_prefactor_over_the_top_at_300_°C_per_s": "6.6e+12", "log10_rate_constant_per_s": {"rev-vdW-DF2": [0.2, 2.4, 4.0], "r²SCAN+rVV10": [-1.3, 1.2, 2.9], "optB88-vdW": [0.1, 2.4, 3.9], "RPBE": [0.8, 3.0, 4.4], "range": [2.1, 1.8, 1.5], "range_without_RPBE": [1.5, 1.2, 1.1]}}, "backward": {"rev-vdW-DF2_zero_point_change_to_the_top_eV": -0.01, "rev-vdW-DF2_prefactor_over_the_top_at_300_°C_per_s": "1.1e+13", "log10_rate_constant_per_s": {"rev-vdW-DF2": [0.4, 2.6, 4.2], "r²SCAN+rVV10": [-1.1, 1.4, 3.1], "optB88-vdW": [0.1, 2.4, 4.0], "RPBE": [1.4, 3.5, 4.9], "range": [2.5, 2.1, 1.8], "range_without_RPBE": [1.5, 1.2, 1.1]}}}, "in_rev-vdW-DF2": {"apart": {"Ti(NH)F4*": "Ti to 1 N and 4 Ti; F to 1 Ti (×3); N to 1 Ti", "Ti(NH)F3*": "Ti to 1 N and 4 Ti; F to 1 Ti (×3); N to 1 Ti", "F*": "F to 1 Ti"}, "along_the_path": {"before": {"eV_against_the_top_on_the_structures_mesh": -1.22, "parting_Ti1–F4_Å": 2.12, "bonded": "Ti to 1 N and 4 Ti; F to 1 Ti (×3); N to 1 Ti"}, "top": {"eV_against_the_top_on_the_structures_mesh": 0.0, "parting_Ti1–F4_Å": 3.63, "bonded": "Ti to 1 N and 4 Ti; F to 1 Ti (×2); F to 2 Ti; N to 1 Ti"}, "after": {"eV_against_the_top_on_the_structures_mesh": -0.77, "parting_Ti1–F4_Å": 4.98, "bonded": "Ti to 1 N and 4 Ti; F to 1 Ti (×3); N to 1 Ti"}}, "at_the_top": {"bonds_to_the_slab_Å": {"Ti1–N(s)": [2.13], "Ti1–Ti(s)": [2.9, 3.13, 3.15, 3.35], "F3–Ti(s)": [2.05], "F4–Ti(s)": [2.19, 2.2], "F5–Ti(s)": [2.04], "N6–Ti(s)": [2.02]}, "own_bonds_Å": {"Ti1–F2": 1.79, "Ti1–F3": 1.99, "Ti1–F5": 1.98, "Ti1–N6": 1.81, "N6–H7": 1.02}, "bader_charge_e": -1.59, "bader_charges_e": {"Ti1": 2.1, "F2": -0.63, "F3": -0.73, "F4": -0.74, "F5": -0.72, "N6": -1.24, "H7": 0.38}, "work_function_eV": {"clean": 3.17, "with_it": 4.78}, "d_band_centre_of_the_bonded_atoms_when_clean_eV": 0.79, "largest_move_of_a_slab_atom_Å": 0.2, "wavenumbers_cm-1": "119i 70 105 139 151 169 201 219 251 254 337 338 360 392 406 464 467 629 692 743 3421", "structure_Å": "Ti1 0.00 0.00 2.22; F2 -0.54 -0.10 3.92; F3 -0.71 1.84 2.01; F4 -3.16 -1.69 1.66; F5 0.07 -1.96 1.99; N6 1.77 0.37 2.06; H7 2.48 0.53 2.78; Ti(s) -2.43 -0.51 -0.02; Ti(s) 0.18 -2.17 -0.04; Ti(s) -0.69 2.11 -0.02; Ti(s) 1.87 0.41 0.04; N(s) -0.27 -0.04 0.11; Ti(s) -3.95 -2.87 -0.01"}}, "run_times": ["a search for a fragment's poses with the learned potential PET-MAD (103 atoms): 546 s on 16 vCPUs (AMD EPYC).", "a search for a step's saddles with the learned potential PET-MAD (103 atoms): 783 s on 16 vCPUs (AMD EPYC).", "rev-vdW-DF2 search for a saddle and its ends in our DFT code, with the learned potential PET-MAD choosing the steps, 2 runs (103 atoms): 422 to 1,122 s each on 16 vCPUs (AMD EPYC, Intel Xeon).", "rev-vdW-DF2 relaxation of a slab in our DFT code (96 atoms): 72 s on 16 vCPUs (Intel Xeon).", "rev-vdW-DF2 single point on a slab in our DFT code, with a search for lower electronic states, 3 runs (96 to 103 atoms): 53 to 625 s each on 16 vCPUs (AMD EPYC, Intel Xeon).", "r²SCAN+rVV10 single point on a slab in our DFT code, with a search for lower electronic states, 2 runs (96 to 103 atoms): 141 to 380 s each on 16 vCPUs (AMD EPYC, Intel Xeon).", "optB88-vdW single point on a slab in our DFT code, with a search for lower electronic states, 2 runs (96 to 103 atoms): 53 to 197 s each on 16 vCPUs (AMD EPYC, Intel Xeon).", "RPBE single point on a slab in our DFT code, with a search for lower electronic states, 2 runs (96 to 103 atoms): 75 to 125 s each on 16 vCPUs (Intel Xeon).", "searches for saddles and their ends with a learned potential, and not DFT (103 atoms): 22 s on one shared H100.", "rev-vdW-DF2 force constants of an adsorbate by finite differences in our DFT code, 2 runs (103 atoms): 278 to 1,552 s each on 16 vCPUs (AMD EPYC, Intel Xeon)."]}